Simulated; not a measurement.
{"formula": "ZrGe2O6", "space_group": "C2/c", "property": "point defect", "of": {"defect": "Sb on Ge's site"}, "method": {"name": "HSE06 supercell at one k-point, with the atoms held where r²SCAN left them after a search in PBEsol, and corrected for its size", "program": "VASP 6.6.1, with our DFT code for the band gap and the permittivities, and pydefect 0.10.1 for the correction"}, "notes": ["Charges from +1 to −1 were calculated, in a supercell of 72 atoms whose images lie 10.2 Å apart. There, at one mean-value k-point, away from Γ, VASP relaxed 13 defect structures with PBEsol, and then, with r²SCAN, the best at each charge that the defect held. A relaxation stops, often at its first step in the second functional, once it is predicted to gain under 4 meV more in the first or 8 meV in the second, and that gain is counted. One that runs out of steps may have up to 50 meV left. The size correction (after Kumagai and Oba) uses a static permittivity of 7.7 to 9.5 by axis.", "Only the nearest neighbours are listed, so longer bonds may be left out.", "The remaining notes are on the crystal's structure and ground state.", "The gap in r²SCAN is typically 20 to 30% too narrow, by our tests."], "caution": "Some of these results are doubtful; see the notes after them.", "values": {"host_band_gap_eV": 6.05, "stable_charges": [1, -1], "transition_levels": [{"charges": "+1/-1", "above_valence_band_eV": 3.52, "below_conduction_band_eV": 2.53}]}, "structure": {"cell": {"a": 10.239, "b": 9.358, "c": 5.659, "beta": 109.38}, "sites": [["Zr", "4e", 0, 0.1094, 0.25], ["Ge", "8f", 0.2014, 0.4182, 0.2507], ["O", "8f", 0.1159, 0.0618, 0.6303], ["O", "8f", 0.1339, 0.492, 0.9538], ["O", "8f", 0.1455, 0.2426, 0.23]], "relaxed_in": "r²SCAN", "starting_structure": "a calculated one from the Alexandria database"}, "ground_state": {"method": "r²SCAN", "program": "our DFT code", "energy_above_hull_meV_per_atom": 69, "magnetic_order": "none"}, "notes_on_the_results": {"notes": ["VASP then ran HSE06 on three of the defect's structures and on the perfect cell, with the atoms held. Those are the states that were stable in r²SCAN or might become so, and the hybrid hasn't tested any other charge. The valence-band top is the perfect cell's highest level, moved by r²SCAN's step from its k-point to the true top, and the gap of 6.1 eV is HSE06's by our DFT code.", "As the Fermi level rises through the gap, the defect's charge goes from +1 to −1. (+1/−1) lies 3.52 eV above the valence-band top and 2.53 eV below the conduction-band bottom. It takes more than one electron at once (negative U), and there the charge 0 lies 0.58 eV higher.", "Counting from the valence-band top, the study from r²SCAN's energies, in the same gap, has (+1/−1) at 3.38 eV.", "At a charge of +1, it has 5 O at 1.86 to 2.21 Å, where Ge had 4 O at 1.73 to 1.77 Å, and lies 0.4 Å off the site. At a charge of −1, it has 3 O at 1.95 to 2.06 Å, where Ge had 4 O at 1.73 to 1.77 Å (of which 1 O is now 2.73 Å away), and lies 0.5 Å off the site, and one O atom has moved 1.7 Å away from the defect's site.", "HSE06 often makes so wide a gap too narrow, by a few tenths of an eV or, in the widest, by over 2 eV, so levels may lie further from one edge or both than is given, and one just inside the true gap may be missed."], "on_the_method": {"known_error": "Twenty donors' levels were 0.13 eV from measured ones on average, but the eight deeper than 0.1 eV were 0.3 off and the worst 1.2."}}, "run_times": {"this_property": ["Our DFT code, r²SCAN single point (18 atoms, 36 k-points): 9 s on 4 vCPUs (AMD EPYC).", "Our DFT code, HSE06 single point with band energies (18 atoms, 24 k-points, bands at 1 k-point): 59 s on 16 vCPUs (AMD EPYC).", "Our DFT code, r²SCAN single point with band energies (18 atoms, 75 k-points, bands at 4 k-points): 16 s on 4 vCPUs (AMD EPYC).", "Our DFT code, r²SCAN DFPT Γ-point phonons, permittivity and Born charges with their ground state (18 atoms, 36 k-points, further k-points of its own for the field's response): 51 s on 16 vCPUs (AMD EPYC).", "pydefect, finite-size charge corrections, 13 runs: 2 to 3 s each on 4 vCPUs (AMD EPYC), summing to 36 s.", "Its runs, timed or not, include those on the perfect crystal, and the semilocal search for the defect's structures."]}}